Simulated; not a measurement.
{"formula": "In2AlN3", "space_group": "Cmc2_1", "property": "point defect", "of": {"defect": "Mg on In's site"}, "method": {"name": "HSE06 supercell at one k-point, with the atoms held where r²SCAN left them after a search in PBEsol, and corrected for its size", "program": "VASP 6.6.1, with our DFT code for the band gap and the permittivities, and pydefect 0.10.1 for the correction", "known_error": "Only two deep acceptors' levels were checked, which were 0.06 and 0.13 eV deeper than measured; it binds localised holes less deeply than our study in r²SCAN, by up to 2 eV in the widest gaps."}, "notes": ["Charges from +1 to −1 were calculated, in a supercell of 72 atoms whose images lie 10.2 Å apart. There, at one mean-value k-point, away from Γ, VASP relaxed ten defect structures with PBEsol, and then, with r²SCAN, the best at each charge that the defect held. A relaxation stops, often at its first step in the second functional, once it is predicted to gain under 4 meV more in the first or 8 meV in the second, and that gain is counted. One that runs out of steps may have up to 50 meV left. The size correction (after Kumagai and Oba) uses a static permittivity of 10.5 to 12.1 by axis.", "Only the nearest neighbours are listed, so longer bonds may be left out.", "The remaining notes are on the crystal's structure and ground state.", "The gap in r²SCAN is typically 20 to 30% too narrow, by our tests."], "values": {"host_band_gap_eV": 2.06, "stable_charges": [0, -1], "further_charges_may_be_stable": true, "transition_levels": [{"charges": "0/-1", "above_valence_band_eV": 0.31, "below_conduction_band_eV": 1.75}]}, "structure": {"cell": {"a": 10.206, "b": 5.874, "c": 5.442}, "sites": [["In", "8b", 0.1619, 0.1736, 0], ["Al", "4a", 0, 0.341, 0.4976], ["N", "4a", 0, 0.3681, 0.1487], ["N", "8b", 0.1512, 0.1817, 0.601]], "relaxed_in": "r²SCAN", "starting_structure": "a calculated one from the Alexandria database"}, "ground_state": {"method": "r²SCAN", "program": "our DFT code", "energy_above_hull_meV_per_atom": 12, "magnetic_order": "none"}, "notes_on_the_results": {"notes": ["VASP then ran HSE06 on two of the defect's structures and on the perfect cell, with the atoms held. Those are the states that were stable in r²SCAN or might become so, and the hybrid hasn't tested any other charge. The valence-band top is the perfect cell's highest level, moved by r²SCAN's step from its k-point to the true top, and the gap of 2.1 eV is HSE06's by our DFT code.", "As the Fermi level rises through the gap, the defect's charge goes from 0 to −1. (0/−1) lies 0.31 eV above the valence-band top and 1.75 eV below the conduction-band bottom. No positive state was found to be stable in the gap (but no starting structure put a second hole into the first one's distortion).", "Counting from the valence-band top, the study from r²SCAN's energies, in the same gap, has (0/−1) at 0.43 eV. That study's energy at a charge of 0 isn't plain r²SCAN's, whose self-interaction tends to spread a carrier. The trapped hole's energy is taken from its orbital, as calculated in the same structure without that carrier.", "At a charge of −1, it has 4 N at 2.11 Å, where In had 4 N at 2.17 Å. At a charge of 0, with one unpaired electron and 53% of the atoms' spin on one N, it has 4 N at 2.07 to 2.27 Å, where In had 4 N at 2.17 Å.", "With self-interaction taken out, the study in r²SCAN traps a hole 0.43 eV from the valence-band top, at a charge of 0. Methods can differ by half an eV or more on such a carrier, even on one structure."]}, "run_times": {"this_property": ["Our DFT code, r²SCAN single point (12 atoms, 72 k-points): 8 s on 4 vCPUs (Intel Xeon Platinum 8259CL).", "Our DFT code, HSE06 single point with band energies (12 atoms, 90 k-points, bands at 1 k-point): 50 s on 16 vCPUs (AMD EPYC).", "Our DFT code, r²SCAN single point with band energies (12 atoms, 150 k-points, bands at 4 k-points): 12 s on 4 vCPUs (AMD EPYC).", "Our DFT code, r²SCAN DFPT Γ-point phonons, permittivity and Born charges with their ground state (12 atoms, 144 k-points, 576-point k-mesh for the density and further k-points of its own for the field's response): 8.1 min on 4 vCPUs (Intel Xeon 6975P-C).", "pydefect, finite-size charge corrections, 13 runs: 2 to 4 s each on 4 vCPUs, summing to 28 s.", "Its runs, timed or not, include those on the perfect crystal, and the semilocal search for the defect's structures."]}}